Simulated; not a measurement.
{"formula": "RbAgZnTe2", "space_group": "Cmme", "property": "relaxed structure and formation energy", "method": {"name": "r²SCAN+rVV10", "program": "dft"}, "notes": ["A learned potential took the relaxation's first steps, and DFT finished it. No distortion of lower symmetry was looked for, except any that an order of spins or orbitals brings, so the crystal may be unstable against one.", "The values with spin–orbit coupling rest on a further run, with no atom moved. All the others leave it out.", "The hull is built from a list of measured and predicted phases of these elements, in the same method. Most of those were relaxed by a learned potential and then loosely by DFT, which in a few left the potential's cell as it was.", "In our tests the cohesive energies of 22 transition metals missed by 0.4 eV per atom on average, and a compound carries its elements' errors in proportion.", "The formation energy is relative to bcc Rb, fcc Ag, hcp Zn and trigonal Te.", "Our list of phases has no other structure of this formula, so none was compared.", "r²SCAN+rVV10 puts Cu's and Ag's filled d levels too high, so such a compound's gap is typically 0.6 to 1.1 eV too narrow, and can close.", "With spin–orbit coupling a gap in r²SCAN+rVV10 is usually too narrow, so it needn't be nearer the real one than the gap without."], "structure": {"cell": {"a": 6.206, "b": 14.878, "c": 7.041}, "sites": [["Rb", "4g", 0, 0.25, 0.2462], ["Ag", "4c", 0, 0, 0], ["Zn", "4b", 0.25, 0, 0.5], ["Te", "8m", 0, 0.1101, 0.7073]], "relaxed_in": "r²SCAN+rVV10", "before_relaxation": {"source": "a calculated one from the Alexandria database", "space_group": "Cmme", "cell": {"a": 6.408, "b": 14.979, "c": 7.26}, "sites": [["Rb", "4g", 0, 0.25, 0.2576], ["Ag", "4c", 0, 0, 0], ["Zn", "4b", 0.25, 0, 0.5], ["Te", "8m", 0, 0.1072, 0.7069]]}}, "values": {"formation_energy_eV_per_atom": -0.614, "energy_above_hull_meV_per_atom": 57, "cohesive_energy_eV_per_atom": 2.75, "band_gap_eV": 1.89, "gap_is_direct": false, "least_direct_gap_eV": 2.07, "density_g_per_cm3": 5.25, "volume_Å3_per_atom": 32.51, "magnetic_order": "none", "formation_energy_with_spin_orbit_eV_per_atom": -0.607, "band_gap_with_spin_orbit_eV": 1.78, "least_direct_gap_with_spin_orbit_eV": 2.06, "dimensions_of_bonding": 3, "is_polar": false, "nearest_neighbours_Å": {"Ag–Te": 2.63, "Zn–Te": 2.69, "Rb–Te": 3.75}, "neighbours": {"Rb": "8 Te (4 at 3.75, 2 at 3.86 and 2 at 4.33 Å) and 2 Ag at 4.10 Å [distorted RbTe₈ cube]", "Ag": "2 Te at 2.63 Å (180° apart) and 2 Ag at 3.10 Å", "Zn": "4 Te at 2.69 Å and 2 Zn at 3.10 Å [ZnTe₄ tetrahedron, angles 105 to 114°]", "Te": "1 Ag at 2.63 Å, 2 Zn at 2.69 Å and 4 Rb (2 at 3.75, 1 at 3.86 and 1 at 4.33 Å)"}, "shortest_distances_of_other_pairs_Å": {"Ag–Zn": 3.85}, "lowest_mixture_of_other_formulas": [{"formula": "Rb2Zn3Te4", "space_group": "Ibam", "share_of_atoms": 0.6, "formation_energy_eV_per_atom": -0.817, "structure_is_by_analogy": true}, {"formula": "RbAg3Te2", "space_group": "C2/m", "share_of_atoms": 0.4, "formation_energy_eV_per_atom": -0.451, "structure_is_from": "the Materials Project"}], "energy_above_that_mixture_meV_per_atom": 57}, "notes_on_the_results": {"notes": ["Through its 4 Te, Zn shares edges with 2 Zn. That count leaves out Rb and Ag.", "No moments survive from a start with parallel spins.", "The band gap is indirect, from the zone-boundary point k = (0, 0, 0.5) to a point near k = (0.36, 1, 0.42). The least direct gap lies at Γ. Here k is in the reciprocal axes of the conventional cell."], "on_the_method": {"known_error": "On compounds with a large volume per atom in our tests, it missed measured formation enthalpies by 0.06 eV per atom and volumes by 1.7% on average. Its competing phases and elements may have used any of our builds. Put on one zero, their energies agreed within 0.13 meV per atom in nine of ten, but about one magnetic run in fifty ended in another state."}}, "run_times": {"relaxation_and_ground_state": ["The learned potential PET-MAD, first guess at the structure, which DFT may not use (10 atoms): 11 s on 4 vCPUs (Intel Xeon).", "r²SCAN+rVV10 single point, 3 runs (10 atoms): from 10 s (24 k-points) to 23 s (120 k-points) on 4 vCPUs (Intel Xeon), summing to 53 s.", "r²SCAN+rVV10 relaxation (10 atoms, 36 k-points, 6 steps): 24 s on 4 vCPUs (Intel Xeon).", "r²SCAN+rVV10 single point with band energies (10 atoms, 36 k-points, bands at 49 k-points): 16 s on 16 vCPUs (Intel Xeon).", "r²SCAN+rVV10 single point with band energies, 2 runs (10 atoms, 36 k-points): 17 s (bands at 15 k-points) and 25 s (bands at 31 k-points) on 4 vCPUs (Intel Xeon).", "r²SCAN+rVV10+SOC single point with band energies, 2 runs (10 atoms, 24 k-points): 10 s (bands at 11 k-points) and 16 s (with a search for the band edges over many further k-points) on 16 vCPUs (Intel Xeon).", "Together these used 20 vCPU-minutes."]}}